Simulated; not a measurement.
{"formula": "Bi2Se3", "space_group": "Pnma", "property": "point defect", "of": {"defect": "interstitial H"}, "method": {"name": "r²SCAN+rVV10 supercell at one k-point, searched from several starting structures in PBEsol, corrected for its size, and set against HSE06's band edges", "program": "VASP 6.6.1, with our DFT code for the band edges and the permittivity, and pydefect 0.10.1 for the correction", "known_error": "Hydrogen's levels were 0.07 eV from measured ones on average in eight semiconductors; formation energies were 0.5 eV off for Schottky and Frenkel pairs, nearly all in halides, and a like calculation of neutral oxygen vacancies was 0.8 eV off."}, "notes": ["Charges from +1 to −1 were calculated, in a supercell of 60 atoms whose images lie 11.5 Å apart. There, at one mean-value k-point, away from Γ, VASP relaxed twelve defect structures with PBEsol, and then, with r²SCAN+rVV10, the best at each charge that the defect held. A relaxation stops, often at its first step in the second functional, once it is predicted to gain under 4 meV more in the first or 8 meV in the second, and that gain is counted. One that runs out of steps may have up to 50 meV left. The size correction (after Kumagai and Oba) uses a static permittivity of 19 to 109 by axis.", "H₂ is taken as no richer than at 1000 K and 1 bar, and all else is at 0 K.", "Only its likeliest places were calculated, so a lower one may have been missed. Only the nearest neighbours are listed, so longer bonds may be left out.", "The remaining notes are on the crystal's structure and ground state.", "A real form can lie above another if it is made at high pressure or temperature. DFT can also misrank two forms, as r²SCAN puts rutile above anatase, and hcp Co above bcc.", "Without spin–orbit coupling, the gap in r²SCAN+rVV10 of a compound of Pb, Bi or Po can be far wider than the real one, as it is in PbTe and Bi₂Te₃.", "With spin–orbit coupling a gap in r²SCAN+rVV10 is usually too narrow, so it needn't be nearer the real one than the gap without."], "caution": "The crystal's structure or ground state is in some doubt; see the notes after the results.", "values": {"host_band_gap_eV": 1.53, "stable_charges": [1, -1], "transition_levels": [{"charges": "+1/-1", "above_valence_band_eV": 1.19, "below_conduction_band_eV": 0.34}], "formation_energy_with_fermi_level_at_valence_band_top_eV": {"+1": 0.16, "-1": 2.53}, "formation_energy_with_fermi_level_in_mid_gap_eV": 0.92, "growth_for_these_energies": {"favours_the_defect": "most", "chemical_potentials_from_elements_at_0_K_eV": {"H": -0.71}, "in_equilibrium_with": ["H₂ gas at 1000 K and 1 bar"]}}, "structure": {"cell": {"a": 11.963, "b": 4.121, "c": 11.541}, "sites": [["Bi", "4c", 0.0147, 0.25, 0.171], ["Bi", "4c", 0.3449, 0.25, 0.9614], ["Se", "4c", 0.0534, 0.25, 0.633], ["Se", "4c", 0.2161, 0.25, 0.3027], ["Se", "4c", 0.3745, 0.25, 0.5531]], "relaxed_in": "r²SCAN+rVV10", "starting_structure": "a measured one from the Crystallography Open Database"}, "ground_state": {"method": "r²SCAN+rVV10", "program": "our DFT code", "energy_above_hull_meV_per_atom": 11, "magnetic_order": "none"}, "notes_on_the_results": {"notes": ["Aligned by the mean electrostatic potential, HSE06's valence-band top lies 0.19 eV below r²SCAN+rVV10's, and its conduction-band bottom 0.08 eV above r²SCAN+rVV10's, whose gap is 1.26 eV with the supercell's settings. These values leave out spin–orbit coupling, which narrows the ground state's gap by 0.48 eV. Unless it is said below, a deep level stays put while those edges move, so its depth changes by that edge's shift.", "The level (+1/−1) takes more than one electron at once (negative U), and there the charge 0 lies 0.34 eV higher by a hydrogen-like estimate.", "At a charge of +1, it has 1 Se at 1.49 Å. At a charge of −1, it has 1 Bi at 1.91 Å, and one Bi atom has moved 0.7 Å towards it.", "The remaining notes are on the crystal's structure and ground state.", "The crystal lies 11 meV per atom above another structure of this formula, a measured one (COD 9011965) in space group R-3m.", "The ground state's band edges weren't searched for again with spin–orbit coupling, so its gap with that may be too wide."]}, "run_times": {"this_property": ["Our DFT code, r²SCAN single point (20 atoms, 20 k-points): 21 s on 4 vCPUs (AMD EPYC).", "Our DFT code, r²SCAN single point (20 atoms, 84 k-points): 16 s on 16 vCPUs (AMD EPYC).", "Our DFT code, r²SCAN single point with band energies, 4 runs (20 atoms, 20 k-points): from 13 s (bands at 22 k-points) to 20 s (bands at 55 k-points) on 16 vCPUs (AMD EPYC), summing to 68 s.", "Our DFT code, r²SCAN single point with band energies (20 atoms, 32 k-points, bands at 4 k-points): 22 s on 4 vCPUs (AMD EPYC).", "Our DFT code, HSE06 single point with band energies (20 atoms, 32 k-points, bands at 5 k-points): 4.8 min on 32 vCPUs (AMD EPYC).", "Our DFT code, r²SCAN DFPT Γ-point phonons, permittivity and Born charges with their ground state (20 atoms, 40 k-points, further k-points of its own for the field's response): 4.8 min on 16 vCPUs (AMD EPYC).", "pydefect, finite-size charge corrections, 12 runs: 2 to 3 s each on 4 vCPUs, summing to 25 s.", "Its runs, timed or not, include those on the perfect crystal, and any on an element, but not those behind its hull of competing phases."]}}